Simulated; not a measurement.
{"formula": "RuOClF", "space_group": "Imm2", "property": "magnetic ground state among collinear orders", "method": {"name": "r²SCAN+rVV10", "program": "dft", "known_error": "On insulators without a U in our tests, it told rightly whether a magnet has a net moment or is an antiferromagnet in 124 of 135, missed measured ordered moments by 0.4 μB on average, and gave an order to 9 of 22 that really have none. Its competing phases and elements may have used any of our builds. Put on one zero, their energies agreed within 0.13 meV per atom in nine of ten, but about one magnetic run in fifty ended in another state."}, "notes": ["The moments are spins alone, and a site's is that within a sphere whose radius is about 0.4 of its atom's shortest bond. That holds only a third to three quarters of a 4d or 5d ion's spin.", "Without a U, the gap in r²SCAN+rVV10 of a compound with moments on an open d shell can be several times too narrow."], "caution": "Some of these results are doubtful; see the notes after them.", "structure": {"cell": {"a": 3.34, "b": 3.649, "c": 9.752}, "sites": [["Ru", "2a", 0, 0, 0], ["O", "2b", 0, 0.5, 0.0063], ["Cl", "2b", 0, 0.5, 0.3372], ["F", "2b", 0, 0.5, 0.6317]], "relaxed_in": "r²SCAN+rVV10", "starting_structure": "a calculated one from the Open Quantum Materials Database"}, "values": {"magnetic_order": "antiferromagnetic", "kind_of_order_is_decided_in_this_method": true, "net_moment_μB_per_formula_unit": 0.0, "site_moments_μB": {"Ru": [0.57, -0.57]}, "list_of_orders": [{"order": "the ground state's order (spins opposed in all of the Ru–Ru pairs at 3.34 Å and all at 3.64 Å)", "energy_meV_per_magnetic_atom": -33}, {"order": "spins opposed in half of the Ru–Ru pairs at 3.34 Å and all at 3.64 Å", "energy_meV_per_magnetic_atom": -31}, {"order": "spins opposed in none of the Ru–Ru pairs at 3.34 Å and all at 3.64 Å", "energy_meV_per_magnetic_atom": -30}, {"order": "parallel spins (0.2 μB on Ru)", "energy_meV_per_magnetic_atom": 0}]}, "ground_state": {"method": "r²SCAN+rVV10", "program": "dft", "energy_above_hull_meV_per_atom": 42}, "notes_on_the_results": {"notes": ["By their coarse meshes of k-points, the list's energies can be several meV off.", "Spins are opposed in all of the Ru–Ru pairs at 3.34 Å and in all at 3.65 Å. The spins form alternating (110) layers, 2.5 Å apart. The pairs that O bridges at over 140° are Ru–O–Ru at 3.65 Å (176°), all opposed.", "This is the lowest state found from nine collinear starts. The list's distances and energies, per Ru, are from rougher runs with fewer k-points, on the structure relaxed from parallel spins. With the two compared states relaxed and with the full k-points, this state lies 66 meV per Ru below the state without moments. In the list, the state at 0 is a metal.", "The ground state leaves out spin–orbit coupling, which is strong on Ru, and can change or remove the moments, and with them the order and any gap."]}}